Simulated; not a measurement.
{"formula": "Bi2In4S9", "space_group": "P-3c1", "property": "orbital make-up of the electronic states", "method": {"name": "r²SCAN, with Löwdin's projections of the states", "program": "our DFT code", "known_error": "In our tests on 61 crystals, our DFT code and VASP agreed within 0.05 eV on a centre and 1 point on a share nine times in ten, but another choice of orbitals often changes a share by 10 to 60% of itself, and typically moves a centre by 0.1 eV, or by 0.3 for an early metal's d and 0.7 for a metal's p."}, "notes": ["Our DFT code projects the states on free atoms' orbitals, made orthogonal by Löwdin's method, and our own script averages over energy, so counts and shares are approximate.", "A shell's centre is the mean energy of the middle 80% of its filled states, over all its element's atoms, and its marks are the means around their 10% and 90% points. Its count includes its share of the bonds, so a formally empty shell has one too.", "Energies are from the valence-band top, and states are counted down to −17 eV. A shell may have gaps between its marks, so its centre is a mean and needn't be a level. Weight in a distant band can pull a mark far out, and the centre too.", "The shares of the highest filled and the lowest empty state are means over any states that are degenerate with them. Those within 0.3 eV can differ, since a flatter band nearby can outweigh that state.", "The rest of the states lies in shells that aren't named, such as most elements' outer s, or in no orbital, as between the atoms.", "These states are calculated without spin–orbit coupling, which would split Bi 6p and In 5p.", "The remaining notes are on the crystal's structure and ground state.", "Without spin–orbit coupling, the gap in r²SCAN of a compound of Pb, Bi or Po can be far wider than the real one, as it is in PbTe and Bi₂Te₃.", "With spin–orbit coupling a gap in r²SCAN is usually too narrow, so it needn't be nearer the real one than the gap without."], "caution": "The crystal's structure or ground state is in some doubt; see the notes after the results.", "structure": {"cell": {"a": 6.765, "c": 18.208}, "sites": [["Bi", "4c", 0, 0, 0.146], ["In", "4d", "1/3", "2/3", 0.0199], ["In", "4d", "1/3", "2/3", 0.3154], ["S", "6f", 0.32, 0, 0.25], ["S", "12g", 0.0343, 0.3829, 0.919]], "relaxed_in": "r²SCAN", "starting_structure": "a calculated one from the Alexandria database"}, "values": {"filled_shells": {"Bi 6s": {"electrons_per_atom": 2.0, "centre_eV": -9.78, "lower_mark_eV": -13.4, "upper_mark_eV": -2.2}, "Bi 6p": {"electrons_per_atom": 2.1, "centre_eV": null, "lower_mark_eV": null, "upper_mark_eV": -1.8}, "In 5s": {"electrons_per_atom": 0.9, "centre_eV": -6.12, "lower_mark_eV": -12.8, "upper_mark_eV": -3.2}, "In 5p": {"electrons_per_atom": 1.5, "centre_eV": null, "lower_mark_eV": null, "upper_mark_eV": -1.7}, "S 3p": {"electrons_per_atom": 4.7, "centre_eV": -2.28, "lower_mark_eV": -5.1, "upper_mark_eV": -0.6}}, "shares_within_0.3_eV_of_the_valence_band_top_percent": {"S 3p": 86, "Bi 6s": 10, "In 5p": 1, "Bi 6p": 1, "the rest": 2}, "shares_within_0.3_eV_of_the_conduction_band_bottom_percent": {"In 5s": 36, "S 3p": 36, "Bi 6p": 12, "In 5p": 5, "the rest": 11}, "shares_of_the_highest_filled_state_percent": {"S 3p": 85, "Bi 6s": 11, "In 5p": 1, "Bi 6p": 1, "the rest": 2}, "shares_of_the_lowest_empty_state_percent": {"In 5s": 37, "S 3p": 33, "Bi 6p": 11, "In 5p": 6, "Bi 6s": 1, "the rest": 12}}, "ground_state": {"method": "r²SCAN", "program": "our DFT code", "energy_above_hull_meV_per_atom": 54, "magnetic_order": "none"}, "notes_on_the_results": {"notes": ["Part of Bi 6p lies far down, among the s bands, which pull its lower mark down to −11.4 eV, and can pull its centre too, which comes out at −4.14 eV, so neither is given as a value.", "Part of In 5p lies far down, among the s bands, which pull its lower mark down to −13.0 eV, and can pull its centre too, which comes out at −6.18 eV, so neither is given as a value.", "The remaining notes are on the crystal's structure and ground state.", "Another structure of this formula, a measured one (COD 2107395) in space group P2_1/m, lies 48 meV per atom below the crystal.", "The ground state's band edges weren't searched for again with spin–orbit coupling, so its gap with that may be too wide."]}, "run_times": {"this_property": ["Our DFT code, r²SCAN single point with density of states (30 atoms, 75 k-points, 300-point k-mesh for the density of states): 53 s on 16 vCPUs (AMD EPYC)."]}}